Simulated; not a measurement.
{"formula": "Y3Fe5O12", "space_group": "Ia-3d", "property": "sound speeds, the Debye temperature, and rough estimates of the thermal conductivity", "method": {"name": "Christoffel's equation for sound, starting from the crystal as relaxed in r²SCAN+D3", "program": "dft", "run_in": "r²SCAN+D3", "by_quantity": ["Debye temperature, longitudinal speed of sound, transverse speed of sound: r²SCAN+D3, from the elastic constants"], "in_general": "The elastic constants, from strained cells in the ground state's own method, give the speeds and the Debye temperature. Cahill's model gives the conductivity of a glass, and Slack's formula a rough one for the crystal, with no scattering calculated and the anharmonicity guessed from Poisson's ratio. In our test on 51 measured crystals, with r²SCAN's elastic constants, Slack's was typically off by a factor of 2.6, either way. The ground state's own program gives the stresses. Our own scripts fit the elastic constants to them, and apply the published formulas."}, "values": {"longitudinal_sound_speed_of_a_polycrystal_in_km/s": 7.17, "shear_sound_speed_of_a_polycrystal_in_km/s": 3.81, "Debye_mean_of_the_sound_speeds_in_km/s": 4.25, "highest_sound_speed_in_any_direction_in_km/s": 7.2, "lowest_sound_speed_in_any_direction_in_km/s": 3.78, "acoustic_impedance_of_a_polycrystal_in_MRayl": 37.6, "Debye_temperature_from_the_elastic_constants_in_K": 558, "least_lattice_thermal_conductivity_at_300_K_by_Cahill's_model_in_W/(m_K)": 1.27, "lattice_thermal_conductivity_at_300_K_by_Slack's_formula_in_W/(m_K)": 2.5}, "structure": {"cell": {"a": 12.323}, "sites": [["Y", "24c", 0.125, 0, 0.25], ["Fe", "16a", 0, 0, 0], ["Fe", "24d", 0.375, 0, 0.25], ["O", "96h", 0.0273, 0.0569, 0.6504]], "relaxed_in": "r²SCAN+D3", "starting_structure": "a measured one from the Crystallography Open Database"}, "notes_on_the_results": {"notes": ["Sound, from the elastic constants by the DFT code's r²SCAN+D3: in a polycrystal 7.17 km/s lengthwise and 3.81 in shear, from a bulk modulus of 168 GPa, a shear modulus of 75.9 GPa and a density of 5.24 g/cm³. Its acoustic impedance is 37.6 MRayl.", "The three waves' speeds in km/s are 7.20, 3.78 and 3.78 along a. Over all directions they range from 3.78 to 7.20.", "Debye temperature: 558 K, from a mean speed of 4.25 km/s, which is over the single crystal's directions and weights the slowest waves most.", "Cahill's model gives 1.27 W/(m K) at 300 K for the conductivity that its lattice would have as a glass, which is roughly the least that it could have.", "Slack's formula gives 2.5 W/(m K) at 300 K, for 80 atoms in the primitive cell and a Grüneisen parameter of 1.80, which is only guessed from Poisson's ratio, 0.30. No scattering of phonons was calculated."]}, "run_times": {"this_calculation": ["r²SCAN+D3 relaxation in a fixed cell for the elastic constants, 3 runs (80 atoms, 3×3×3 k-mesh, spin-polarised): from 69 s (1 step) to 9.3 min (6 steps) on 16 vCPUs, summing to 16 min."]}}